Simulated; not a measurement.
{"formula": "Sc5Pd4In", "space_group": "P4/mmm", "property": "plasma frequency and Fermi velocity", "method": {"name": "r²SCAN", "program": "The DFT code and BoltzTraP2 26.3.1", "known_error": "In our tests on 28 metals, its plasma frequencies missed the measured ones by 13% in the median and were mostly too high, most of all in the magnets Fe and FeSn, at 1.7 and 2.6 times the measured."}, "notes": ["BoltzTraP2 interpolated the bands from 720 irreducible k-points. The sums over the Fermi surface are at 300 K, without spin–orbit coupling. The plasma frequency is Drude's, unscreened. All electrons are taken to have one mean free path λ, which isn't calculated. Correlations that make electrons heavier are left out."], "structure": {"cell": {"a": 3.308, "c": 17.168}, "sites": [["Sc", "1a", 0, 0, 0], ["Sc", "2g", 0, 0, 0.1913], ["Sc", "2g", 0, 0, 0.3811], ["Pd", "2h", 0.5, 0.5, 0.0955], ["Pd", "2h", 0.5, 0.5, 0.288], ["In", "1d", 0.5, 0.5, 0.5]], "relaxed_in": "r²SCAN", "starting_structure": "a calculated one from the Alexandria database"}, "values": {"plasma_frequency_eV": 5.27, "rms_fermi_velocity_1e5_m_per_s": 5.73, "resistivity_times_mean_free_path_1e-16_ohm_m2": 10.6, "lowest_plasma_frequency_eV": 4.75, "highest_plasma_frequency_eV": 5.52, "resistivity_times_mean_free_path_along_best_axis_1e-16_ohm_m2": 9.64, "resistivity_times_mean_free_path_along_worst_axis_1e-16_ohm_m2": 13.3}, "ground_state": {"method": "r²SCAN", "program": "dft", "energy_above_hull_meV_per_atom": 13, "magnetic_order": "none"}, "notes_on_the_results": {"notes": ["The plasma frequency is 5.52 eV in the ab plane and 4.75 along c, with a root mean square of 5.27. On their own k-mesh, these sums have 0.61 states per eV and atom at the Fermi level.", "The resistivity times λ is 9.64 × 10⁻¹⁶ Ω m² in the ab plane and 13.3 along c, with a harmonic mean of 10.6."]}, "run_times": {"this_property": ["r²SCAN single point with band energies (10 atoms, 288 k-points, bands at 56 k-points): 20 s on 4 vCPUs (AMD EPYC).", "r²SCAN single point with band energies, 6 runs (10 atoms, 288 k-points): from 11 s (bands at 128 k-points) to 31 s (bands at 320 k-points) on 16 vCPUs (AMD EPYC), summing to 2.1 min.", "BoltzTraP2, band interpolation and Boltzmann transport, 4 runs (10 atoms, 9 bands): from 8 s (56 irreducible k-points) to 14 s (720 irreducible k-points) on 4 vCPUs (AMD EPYC), summing to 39 s.", "Together these used 37 vCPU-minutes."]}}